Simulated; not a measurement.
{"formula": "NaAcCl4", "space_group": "I4_1/amd", "property": "band gap", "method": {"name": "HSE06, without phonons or spin–orbit coupling, but for the values that name the coupling", "program": "dft"}, "notes": ["HSE06's band edges were sought on its k-mesh, at points where the ground state's bands lie at or near their edges, and where its own levels pointed to a narrower gap. So a place that symmetry doesn't fix is usually taken from those bands, and is only rough.", "The change that spin–orbit coupling makes to the gap is from HSE06 made self-consistent with it.", "Coordinates of k are in the reciprocal axes of the conventional cell."], "caution": "The crystal's structure or ground state is in some doubt; see the notes after the results.", "structure": {"origin_choice": 2, "cell": {"a": 6.921, "c": 13.847}, "sites": [["Na", "4a", 0, 0.75, 0.125], ["Ac", "4b", 0, 0.25, 0.375], ["Cl", "16f", 0.2513, 0, 0]], "relaxed_in": "r²SCAN+rVV10", "starting_structure": "a calculated one from the Alexandria database"}, "values": {"band_gap_eV": 5.84, "gap_type": "indirect", "valence_top_at": "Γ", "conduction_bottom_at": "near k = (0, 0, 0.86)", "least_direct_gap_eV": 6.01, "least_direct_gap_at": "Γ", "band_gap_with_spin_orbit_eV": 5.85, "least_direct_gap_with_spin_orbit_eV": 6.01}, "ground_state": {"method": "r²SCAN+rVV10", "program": "dft", "energy_above_hull_meV_per_atom": 60, "band_gap_eV": 4.99, "band_gap_with_spin_orbit_eV": 5.0, "magnetic_order": "none"}, "notes_on_the_results": {"notes": ["The remaining notes are on the crystal's structure and ground state.", "Another structure of this formula, one built by analogy with a form of NaErCl₄, in space group P2/c, lies 24 meV per atom below the crystal."], "on_the_method": {"known_error": "In our tests on ten ionic halides to which it gave 4 to 6 eV, HSE06 was 1.1 to 2.6 eV narrower than the measured band gap."}}, "run_times": {"this_property": ["HSE06 single point with band energies, 2 runs (12 atoms, 16 k-points): 17 s (bands at 3 k-points) and 17 s (bands at 1 k-point) on 16 vCPUs (Intel Xeon).", "HSE06+SOC single point with band energies (12 atoms, 16 k-points, bands at 1 k-point): 4.6 min on 32 vCPUs (Intel Xeon).", "Together these used 2.6 vCPU-hours."]}}